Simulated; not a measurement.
{"formula": "Ca4Au3Ga", "space_group": "Pmm2", "property": "plasma frequency and Fermi velocity", "method": {"name": "r²SCAN", "program": "The DFT code and BoltzTraP2 26.3.1", "known_error": "In our tests on 28 metals, its plasma frequencies missed the measured ones by 13% in the median and were mostly too high, most of all in the magnets Fe and FeSn, at 1.7 and 2.6 times the measured."}, "notes": ["BoltzTraP2 interpolated the bands from 456 irreducible k-points. The sums over the Fermi surface are at 300 K, without spin–orbit coupling. The plasma frequency is Drude's, unscreened. All electrons are taken to have one mean free path λ, which isn't calculated. Correlations that make electrons heavier are left out."], "structure": {"cell": {"a": 4.009, "b": 4.552, "c": 11.12}, "sites": [["Ca", "1a", 0, 0, 0], ["Ca", "1b", 0, 0.5, 0.2868], ["Ca", "1c", 0.5, 0, 0.4991], ["Ca", "1d", 0.5, 0.5, 0.7817], ["Au", "1a", 0, 0, 0.7217], ["Au", "1b", 0, 0.5, 0.5623], ["Au", "1c", 0.5, 0, 0.2098], ["Ga", "1d", 0.5, 0.5, 0.073]], "relaxed_in": "r²SCAN", "starting_structure": "a calculated one from the Alexandria database"}, "values": {"plasma_frequency_eV": 3.53, "rms_fermi_velocity_1e5_m_per_s": 4.28, "resistivity_times_mean_free_path_1e-16_ohm_m2": 19.2, "lowest_plasma_frequency_eV": 2.77, "highest_plasma_frequency_eV": 4.2, "resistivity_times_mean_free_path_along_best_axis_1e-16_ohm_m2": 15.2, "resistivity_times_mean_free_path_along_worst_axis_1e-16_ohm_m2": 30.6}, "ground_state": {"method": "r²SCAN", "program": "dft", "energy_above_hull_meV_per_atom": 25, "magnetic_order": "none"}, "notes_on_the_results": {"notes": ["The plasma frequency is 4.20 eV along b, 3.46 along a and 2.77 along c, with a root mean square of 3.53. On their own k-mesh, these sums have 0.66 states per eV and atom at the Fermi level.", "The resistivity times λ is 15.2 × 10⁻¹⁶ Ω m² along b, 17.3 along a and 30.6 along c, with a harmonic mean of 19.2."]}, "run_times": {"this_property": ["r²SCAN single point with band energies (8 atoms, 240 k-points, bands at 72 k-points): 47 s on 4 vCPUs (AMD EPYC).", "r²SCAN single point with band energies, 4 runs (8 atoms, 240 k-points): from 18 s (bands at 195 k-points) to 27 s (bands at 456 k-points) on 16 vCPUs (AMD EPYC), summing to 90 s.", "BoltzTraP2, band interpolation and Boltzmann transport, 3 runs (8 atoms, 8 bands): from 5 s (72 irreducible k-points) to 8 s (195 irreducible k-points) on 4 vCPUs (Intel Xeon), summing to 19 s.", "Together these used 28 vCPU-minutes."]}}